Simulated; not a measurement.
{"formula": "SrMgBr4", "space_group": "P2/m", "property": "relaxed structure and formation energy", "method": {"name": "r²SCAN+rVV10", "program": "dft", "known_error": "On layered crystals in our tests, it missed measured formation enthalpies by 0.08 eV per atom and volumes by 1.9% on average. Its competing phases and elements may have used any of our builds. Put on one zero, their energies agreed within 0.13 meV per atom in nine of ten, but about one magnetic run in fifty ended in another state."}, "notes": ["A learned potential took the relaxation's first steps, and DFT finished it. No distortion of lower symmetry was looked for, except any that an order of spins or orbitals brings, so the crystal may be unstable against one.", "The hull is built from a list of measured and predicted phases of these elements, in the same method. Most of those were relaxed by a learned potential and then loosely by DFT, which in a few left the potential's cell as it was.", "A label such as Br1 counts that element's sites, in the structure's order.", "The formation energy is relative to fcc Sr (ferromagnetic in r²SCAN+rVV10, unlike the real metal; the moments lower that metal by about 8 meV per Sr atom), hcp Mg and solid Br₂.", "Our list of phases has no other structure of this formula, so none was compared.", "The gap of a halide in r²SCAN+rVV10 is typically 25 to 35% too narrow, by our tests."], "values": {"formation_energy_eV_per_atom": -1.991, "energy_above_hull_meV_per_atom": 76, "cohesive_energy_eV_per_atom": 3.61, "band_gap_eV": 4.3, "gap_is_direct": true, "least_direct_gap_eV": 4.3, "density_g_per_cm3": 3.8, "volume_Å3_per_atom": 31.45, "magnetic_order": "none", "dimensions_of_bonding": 2, "is_polar": false, "nearest_neighbours_Å": {"Mg–Br": 2.7, "Sr–Br": 3.01}, "neighbours": {"Sr": "6 Br (4 at 3.01 and 2 at 3.02 Å) [SrBr₆ octahedron, angles 80 to 100°]", "Mg": "6 Br (2 at 2.70 and 4 at 2.74 Å) [MgBr₆ octahedron, angles 83 to 97°]", "Br1": "2 Mg at 2.74 Å (97° apart) and 1 Sr at 3.02 Å", "Br2": "1 Mg at 2.70 Å and 2 Sr at 3.01 Å"}, "lowest_mixture_of_other_formulas": [{"formula": "Sr2MgBr6", "space_group": "P2_1/c", "share_of_atoms": 0.75, "formation_energy_eV_per_atom": -2.186, "structure_is_from": "Alexandria"}, {"formula": "MgBr2", "space_group": "P-3m1", "share_of_atoms": 0.25, "formation_energy_eV_per_atom": -1.71, "structure_is_from": "the Materials Project"}], "energy_above_that_mixture_meV_per_atom": 76}, "structure": {"cell": {"a": 6.253, "b": 4.112, "c": 7.341, "beta": 91.52}, "sites": [["Sr", "1a", 0, 0, 0], ["Mg", "1f", 0, 0.5, 0.5], ["Br", "2m", 0.237, 0, 0.3636], ["Br", "2n", 0.2563, 0.5, 0.801]], "relaxed_in": "r²SCAN+rVV10", "before_relaxation": {"source": "a calculated one from the Alexandria database", "space_group": "P2/m", "cell": {"a": 6.98, "b": 4.199, "c": 7.438, "beta": 93.65}, "sites": [["Sr", "1a", 0, 0, 0], ["Mg", "1f", 0, 0.5, 0.5], ["Br", "2m", 0.215, 0, 0.3718], ["Br", "2n", 0.227, 0.5, 0.8085]]}}, "notes_on_the_results": {"notes": ["Through its 6 Br, Sr shares edges with 2 Sr and 4 Mg. Through its 6 Br, Mg shares edges with 4 Sr and 2 Mg.", "The strongest bonds, judged by their lengths, form layers, and the shortest contact between those is Br–Br at 3.81 Å.", "No moments survive from a start with parallel spins.", "The band gap is direct, at Γ."]}, "run_times": {"relaxation_and_ground_state": ["The learned potential PET-MAD, first guess at the structure, which DFT may not use (6 atoms): 12 s on 4 vCPUs (AMD EPYC).", "r²SCAN+rVV10 single point (6 atoms, 48 k-points, spin-polarised): 8 s on 4 vCPUs (Intel Xeon).", "r²SCAN+rVV10 relaxation, 2 runs (6 atoms, 48 k-points): 6 s (2 steps) and 18 s (8 steps) on 4 vCPUs (Intel Xeon).", "r²SCAN+rVV10 relaxation (6 atoms, 210 k-points, 2 steps): 3 s on 16 vCPUs (AMD EPYC).", "r²SCAN+rVV10 single point with band energies, 2 runs (6 atoms, 48 k-points): 5 s (bands at 5 k-points) and 11 s (bands at 117 k-points) on 4 vCPUs (Intel Xeon).", "Together these used 4.8 vCPU-minutes."]}}